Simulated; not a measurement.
{"formula": "PbHgMnCl6", "space_group": "P-31c", "property": "Bader charges", "method": {"name": "r²SCAN+U+rVV10 (U = 1.7 eV on Mn), with Bader's analysis of the density", "program": "our DFT code", "known_error": "In our tests on over 100 crystals, our DFT code's and VASP's mean charges of an element differed by 0.01 e in the median, and by about 0.3 e at most, in perchlorates, where our DFT code's match a calculation with all the electrons."}, "notes": ["A Bader charge is not an oxidation state: in a salt it's usually smaller, and in an alloy it also counts how the atoms share the space.", "Our own script averages the atoms' charges, and gives any maximum of the density on a bond between two like atoms of a non-metal or metalloid to those atoms.", "The values leave out spin–orbit coupling.", "The remaining notes are on the crystal's structure and ground state.", "In our tests on five chlorides and bromides, the gap in r²SCAN with a U was up to 1.5 eV too narrow.", "With spin–orbit coupling a gap in r²SCAN+U+rVV10 is usually too narrow, so it needn't be nearer the real one than the gap without.", "r²SCAN+U+rVV10 can choose the wrong magnetic order, or give one to a crystal that really has none."], "caution": "The crystal's structure or ground state is in some doubt; see the notes after the results.", "values": {"mean_charges_e": {"Pb": 1.37, "Hg": 0.98, "Mn": 1.47, "Cl": -0.64}, "mean_basin_volumes_Å3": {"Pb": 24.5, "Hg": 19.6, "Mn": 11.2, "Cl": 30.3}}, "structure": {"cell": {"a": 6.685, "c": 12.315}, "sites": [["Pb", "2b", 0, 0, 0], ["Hg", "2c", "1/3", "2/3", 0.25], ["Mn", "2d", "2/3", "1/3", 0.25], ["Cl", "12i", 0.015, 0.3664, 0.6309]], "relaxed_in": "r²SCAN+U+rVV10 (U = 1.7 eV on Mn)", "starting_structure": "a calculated one from the Alexandria database"}, "ground_state": {"method": "r²SCAN+U+rVV10", "program": "our DFT code", "energy_above_hull_meV_per_atom": 38, "magnetic_order": "antiferromagnetic"}, "notes_on_the_results": {"notes": ["The remaining notes are on the crystal's structure and ground state.", "The ground state's band edges weren't searched for again with spin–orbit coupling, so its gap with that may be too wide."]}, "run_times": {"this_property": ["Our DFT code, r²SCAN+U+rVV10 single point with Bader charges (36 atoms, 54 k-points, spin-polarised): 1.7 min on 16 vCPUs (Intel Xeon)."]}}